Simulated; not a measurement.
{"formula": "Mo2O3F", "space_group": "Cmcm", "property": "magnetic ground state among collinear orders", "method": {"name": "r²SCAN+U (U = 2.7 eV on Mo)", "program": "our DFT code", "known_error": "On oxides and halides with a U in our tests, it told rightly whether a magnet has a net moment or is an antiferromagnet in 158 of 184, missed measured ordered moments by 0.3 μB on average, and gave an order to 10 of 11 that really have none. Its competing phases and elements may have used any of our builds. Put on one zero, their energies agreed within 0.13 meV per atom in nine of ten, but about one magnetic run in fifty ended in another state."}, "notes": ["The moments are spins alone, and a site's is that within a sphere whose radius is about 0.4 of its atom's shortest bond. That holds only a third to three quarters of a 4d or 5d ion's spin.", "A label such as Mo1 counts that element's sites, in the structure's order.", "The polarisation is averaged over about 0.1 eV.", "In r²SCAN+U, our DFT code puts Mo₂O₃, of which our lists have no measured sample, 0.2 eV per Mo below a mixture of Mo and MoO₂, with the metal at its fitted energy. VASP, whose U acts on other orbitals, puts it 0.1 eV above. So the energy of a reaction in which trivalent Mo changes its valence is unsure by a few tenths of an eV per Mo, which can bear on the energy above the hull."], "caution": "Some of these results are doubtful; see the notes after them.", "values": {"magnetic_order": "ferromagnetic", "kind_of_order_is_decided_in_this_method": true, "net_moment_μB_per_formula_unit": 5.0, "magnetisation_T": 0.79, "site_moments_μB": {"Mo1": 1.41, "Mo2": 1.54, "F": 0.04}, "spin_polarisation_at_fermi_level_percent": 100, "whole_band_gap_of_the_insulating_spin_eV": 4.52, "list_of_orders": [{"order": "parallel spins", "energy_meV_per_magnetic_atom": 0}, {"order": "spins opposed in none of the Mo1–Mo1 pairs at 3.25 Å, none of the Mo2–Mo2 pairs at 3.27 Å, half of the Mo1–Mo2 pairs at 3.64 Å and half at 3.97 Å", "energy_meV_per_magnetic_atom": 13.5}, {"order": "spins opposed in none of the Mo1–Mo1 pairs at 3.25 Å, none of the Mo2–Mo2 pairs at 3.27 Å, all of the Mo1–Mo2 pairs at 3.64 Å and all at 3.97 Å", "energy_meV_per_magnetic_atom": 25}, {"order": "spins opposed in all of the Mo1–Mo1 pairs at 3.25 Å, none of the Mo2–Mo2 pairs at 3.27 Å, half of the Mo1–Mo2 pairs at 3.64 Å and half at 3.97 Å", "energy_meV_per_magnetic_atom": 92}]}, "structure": {"cell": {"a": 6.575, "b": 6.873, "c": 6.508}, "sites": [["Mo", "4a", 0, 0, 0], ["Mo", "4c", 0, 0.4738, 0.25], ["O", "4c", 0, 0.1799, 0.25], ["O", "8e", 0.3042, 0, 0], ["F", "4c", 0, 0.7988, 0.25]], "relaxed_in": "r²SCAN+U (U = 2.7 eV on Mo)", "starting_structure": "a calculated one from the Alexandria database"}, "ground_state": {"method": "r²SCAN+U", "program": "our DFT code", "energy_above_hull_meV_per_atom": 42}, "notes_on_the_results": {"notes": ["By their coarse meshes of k-points, the list's energies can be several meV off.", "This is the lowest state found from 13 collinear starts. The list's distances and energies, per Mo, are from rougher runs with fewer k-points, on the structure relaxed from parallel spins. An order that turns over less often, as with two layers up and two down, or unevenly, as with one spin in four, lies closer to parallel spins, at +13.5 meV per Mo in the rougher runs, but isn't counted as the best other state. The list leaves out further states, from +86 up.", "The electrons with a U may settle in several states, and this is the lowest that a search found in this cell.", "It is a half-metal, with its gap in the minority spin.", "A U works against bonds between atoms of Mo or W, and favours moments in their place. In our tests the U stretched the Mo–Mo pairs of four halides 0.6 to 0.7 Å beyond their measured lengths, which r²SCAN alone missed by 0.2 to 0.3. It stretched two other crystals' by 0.2, and left several as they were. In this crystal, atoms of Mo or W have moments, and their polyhedra share edges or faces. Not all such neighbours really bond. But if these do, their moments, their couplings and the gap may be false, and a form with shorter bonds may be more stable. An oxide may also seem much more stable than it is: of 36 with such moments, the U lowered the energy above the hull in 28, and by over 100 meV per atom in 11.", "The crystal comes out as a metal with its U, which suits insulators: a U favours moments, and an order of charges or orbitals that would open a gap can be missed."]}}